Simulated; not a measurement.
{"formula": "CdGeAs2", "space_group": "I-42d", "property": "point defect", "of": {"defect": "Ni on Ge's site"}, "method": {"name": "HSE06 supercell at one k-point, with the atoms held where r²SCAN+rVV10 left them after a search in PBEsol, and corrected for its size", "program": "VASP 6.6.1, with our DFT code for the band gap and the permittivities, our DFT code for the step to the valence-band top, and pydefect 0.10.1 for the correction", "known_error": "Twelve levels of V to Ni in five semiconductors, none an oxide or halide, lay 0.2 eV too near the valence band on average and up to 0.75. Any check of this hybrid's levels against measurement, here or in the notes, used r²SCAN's step from the supercell's highest filled level to the valence-band top. None was repeated with the hybrid's own step, which is used here. That step is calculated in our DFT code, and is taken to be the same in VASP."}, "notes": ["Where Ni has a partly filled d or f shell, its levels are less sure, since its structures and spins are r²SCAN's, and a hybrid too can misplace such a shell.", "Only the nearest neighbours are listed, so longer bonds may be left out."], "caution": "Some of these results are doubtful; see the notes after them.", "structure": {"cell": {"a": 5.957, "c": 11.236}, "sites": [["Cd", "4a", 0, 0, 0], ["Ge", "4b", 0, 0, 0.5], ["As", "8d", 0.2784, 0.25, 0.125]], "relaxed_in": "r²SCAN+rVV10", "starting_structure": "a calculated one from the Materials Project"}, "values": {"host_band_gap_eV": 0.52, "stable_charges": [0, -1], "transition_levels": [{"charges": "0/-1", "above_valence_band_eV": null, "below_conduction_band_eV": null}]}, "ground_state": {"method": "r²SCAN+rVV10", "program": "our DFT code", "energy_above_hull_meV_per_atom": 0, "magnetic_order": "none"}, "notes_on_the_results": {"notes": ["Charges from +2 to −4 were calculated, in a supercell of 48 atoms whose images lie 11.0 Å apart. There, at one mean-value k-point, away from Γ, VASP relaxed 31 defect structures with PBEsol, and then, with r²SCAN+rVV10, the best at each charge that the defect held. A relaxation stops, often at its first step in the second functional, once it is predicted to gain under 4 meV more in the first or 8 meV in the second, and that gain is counted. One that runs out of steps may have up to 50 meV left. The size correction (after Kumagai and Oba) uses a static permittivity of 15.2 to 15.7 by axis, from our DFT code's perturbation theory with r²SCAN. That functional gives this crystal a direct gap of only 0.18 eV, so the permittivity is a rough one, from a coarse k-mesh that avoids the points of high symmetry.", "VASP then ran HSE06 on five of the defect's structures and on the perfect cell, with the atoms held. Those are the states that were stable in r²SCAN or might become so, and the hybrid hasn't tested any other charge. The valence-band top is the perfect cell's highest level, moved by HSE06's own step from its k-point to the true top, and the gap of 0.5 eV is HSE06's by our DFT code. The step from the perfect cell's highest filled level to the valence-band top is 0.47 eV, by two HSE06 runs in our DFT code on r²SCAN+rVV10's structures: the perfect supercell at its one k-point, and the crystal's own cell on a k-mesh. Having only one k-point shifts that level, usually downwards through the exact exchange, and counting the step from it cancels that error.", "A carrier is widely spread in the hybrid. In so small a cell its exchange with itself and the size correction then make its level too deep, so that isn't settled. In our tests such acceptors came out 0.15 to 0.35 eV deeper than measured.", "As the Fermi level rises through the gap, the defect's charge goes from 0 to −1. (0/−1) isn't settled, and came out 0.13 eV above the valence-band top and 0.39 eV below the conduction-band bottom. No positive state was found to be stable in the gap (though the crossing (+1/0) lies only 0.16 eV inside the valence band).", "Counting from the valence-band top, the study from r²SCAN+rVV10's energies, in the same gap, has (0/−1) at 0.30 eV.", "At a charge of −1, with three unpaired electrons and 58% of the atoms' spin on one Ni, it has 4 As at 2.30 Å, where Ge had 4 As at 2.44 Å. At a charge of 0, with two unpaired electrons and 66% of the atoms' spin on one Ni, it has 4 As at 2.28 Å, where Ge had 4 As at 2.44 Å.", "At a charge of −2, HSE06 leaves a force of 0.7 eV/Å, net of any in the perfect cell, on an atom of a localised state that misses being stable by 0.00 eV, so that state might gain up to some tenths of an eV by relaxing. At a charge of 0 a carrier has a wide orbital, which in so small a cell gains up to 0.11 eV too much by exchange with itself, so it may be bound that much less.", "The remaining notes are on the crystal's structure and ground state.", "In r²SCAN+rVV10, a gap as narrow as this crystal's is often half the real one, or less."]}, "run_times": {"this_property": ["Our DFT code, r²SCAN single point, 2 runs (8 atoms): 5 s (75 k-points) and 8 s (200 k-points) on 4 vCPUs (AMD EPYC).", "Our DFT code, r²SCAN single point with band energies, 4 runs (8 atoms): from 6 s (147 k-points, bands at 3 k-points) to 13 s (5×5×5 k-mesh, bands at 4 k-points) on 4 vCPUs (AMD EPYC), summing to 39 s.", "Our DFT code, HSE06 single point (8 atoms, 75 k-points): 23 s on 16 vCPUs (AMD EPYC).", "Our DFT code, HSE06 single point with band energies (8 atoms, 75 k-points, bands at 3 k-points): 57 s on 16 vCPUs (AMD EPYC).", "Our DFT code, r²SCAN DFPT permittivity and Born charges with their ground state (8 atoms, 75 k-points): 13 min on 4 vCPUs (AMD EPYC).", "Our DFT code, r²SCAN DFPT Γ-point phonons with their ground state (8 atoms, 75 k-points): 9.9 min on 16 vCPUs (AMD EPYC).", "pydefect, finite-size charge corrections, 37 runs: 2 to 4 s each on 4 vCPUs, summing to 91 s.", "Our DFT code, HSE06 single point of the perfect supercell for the step to the valence-band top (48 atoms, 1 k-point): 11 s on 16 vCPUs (Intel Xeon).", "Our DFT code, HSE06 single point with band edges for the step to the valence-band top (8 atoms, 125 k-points): 9 s on 16 vCPUs (Intel Xeon).", "Its runs, timed or not, include those on the perfect crystal, and the semilocal search for the defect's structures."]}}